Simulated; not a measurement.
{"formula": "LiAcP4O12", "space_group": "C2/c", "property": "relaxed structure and formation energy", "method": {"name": "r²SCAN", "program": "dft", "known_error": "On oxides and halides in our tests, it missed measured formation enthalpies by 0.07 eV per atom and volumes by 1% on average."}, "notes": ["A learned potential took the relaxation's first steps, and DFT finished it. No distortion of lower symmetry was looked for, except any that an order of spins or orbitals brings, so the crystal may be unstable against one.", "The values with spin–orbit coupling rest on a further run, with no atom moved. All the others leave it out.", "The hull is built from a list of measured and predicted phases of these elements, in the same method. Most of those were relaxed by a learned potential and then loosely by DFT, which in a few left the potential's cell as it was.", "A label such as P1 counts that element's sites, in the structure's order.", "The formation energy is relative to bcc Li, fcc Ac, black P (measured enthalpies usually start from red P or else from white P, which lies higher) and O₂ molecules.", "Our list of phases has no other structure of this formula, so none was compared.", "Actinium has no stable isotope, so this crystal is radioactive.", "The gap in r²SCAN is typically 20 to 30% too narrow, by our tests."], "values": {"formation_energy_eV_per_atom": -2.689, "energy_above_hull_meV_per_atom": 0, "cohesive_energy_eV_per_atom": 5.62, "band_gap_eV": 6.77, "gap_is_direct": true, "least_direct_gap_eV": 6.77, "density_g_per_cm3": 3.74, "volume_Å3_per_atom": 13.56, "magnetic_order": "none", "formation_energy_with_spin_orbit_eV_per_atom": -2.688, "band_gap_with_spin_orbit_eV": 6.76, "least_direct_gap_with_spin_orbit_eV": 6.77, "dimensions_of_bonding": 3, "is_polar": false, "nearest_neighbours_Å": {"P–O": 1.48, "Li–O": 1.94, "Ac–O": 2.51}, "neighbours": {"Li": "4 O (2 at 1.94 and 2 at 1.97 Å) [LiO₄ tetrahedron, angles 92 to 119°]", "Ac": "8 O at 2.51 to 2.72 Å", "P1 and P2": "4 O at 1.48 to 1.60 Å", "O1 and O2": "1 P at 1.50 Å, 1 Li at 1.94 to 1.97 Å and 1 Ac at 2.64 to 2.72 Å", "O3 and O4": "1 P at 1.48 to 1.49 Å and 1 Ac at 2.51 to 2.56 Å", "O5 and O6": "2 P at 1.59 to 1.60 Å (132 to 135° apart)"}, "shortest_distances_of_other_pairs_Å": {"Li–Ac": 3.58}, "lowest_mixture_of_other_formulas": [{"formula": "AcP3O9", "space_group": "C222_1", "share_of_atoms": 0.722, "formation_energy_eV_per_atom": -2.745, "structure_is_by_analogy": true}, {"formula": "LiPO3", "space_group": "C2/c", "share_of_atoms": 0.278, "formation_energy_eV_per_atom": -2.458, "structure_is_from": "our own calculations"}], "energy_above_that_mixture_meV_per_atom": -23}, "structure": {"cell": {"a": 16.844, "b": 7.175, "c": 10.112, "beta": 126.99}, "sites": [["Li", "4e", 0, 0.193, 0.25], ["Ac", "4e", 0, 0.6918, 0.25], ["P", "8f", 0.1398, 0.0656, 0.6101], ["P", "8f", 0.1521, 0.3271, 0.2072], ["O", "8f", 0.0672, 0.0103, 0.4319], ["O", "8f", 0.0784, 0.3798, 0.2375], ["O", "8f", 0.1154, 0.2256, 0.673], ["O", "8f", 0.1337, 0.3816, 0.0492], ["O", "8f", 0.1651, 0.1056, 0.2304], ["O", "8f", 0.2425, 0.1008, 0.637]], "relaxed_in": "r²SCAN", "before_relaxation": {"source": "a guess, made by putting other elements into another crystal's structure, and relaxing or resizing it with learned potentials", "space_group": "C2/c", "cell": {"a": 16.694, "b": 7.167, "c": 9.99, "beta": 126.6}, "sites": [["Li", "4e", 0, 0.1949, 0.25], ["Ac", "4e", 0, 0.6946, 0.25], ["P", "8f", 0.1402, 0.0625, 0.6116], ["P", "8f", 0.1514, 0.3316, 0.2053], ["O", "8f", 0.0661, 0.0095, 0.4317], ["O", "8f", 0.0756, 0.3869, 0.2321], ["O", "8f", 0.1168, 0.2243, 0.6762], ["O", "8f", 0.1339, 0.3826, 0.0457], ["O", "8f", 0.1641, 0.11, 0.2315], ["O", "8f", 0.2437, 0.0941, 0.6379]]}}, "notes_on_the_results": {"notes": ["Through its 4 O, Li shares edges with 2 Ac, and corners with 4 P. Through its 8 O, Ac shares edges with 2 Li, and corners with 8 P. Through its 4 O, each P shares corners with 1 Li, 2 Ac and 2 P (P–O–P 132 to 135°).", "The relaxed crystal is itself among the listed phases, one built by analogy with a form of LiLaP₄O₁₂.", "No moments survive from a start with parallel spins.", "The band gap is direct, at Γ. The valence bands are as high at a point near k = (0.67, 0, −0.33), to within 0.01 eV. Here k is in the reciprocal axes of the conventional cell."]}, "run_times": {"relaxation_and_ground_state": ["The learned potential PET-MAD, first guess at the structure, which DFT may not use (36 atoms): 14 s on 4 vCPUs (Intel Xeon).", "r²SCAN single point, 2 runs (36 atoms): 25 s (96 k-points) and 38 s (24 k-points, spin-polarised) on 16 vCPUs.", "r²SCAN single point (36 atoms, 16 k-points): 21 s on 4 vCPUs (Intel Xeon).", "r²SCAN relaxation (36 atoms, 24 k-points, 9 steps): 64 s on 16 vCPUs (Intel Xeon).", "r²SCAN single point with band energies, 2 runs (36 atoms, 24 k-points): 19 s (bands at 15 k-points) and 38 s (bands at 61 k-points) on 16 vCPUs (Intel Xeon).", "r²SCAN+SOC single point with band energies (36 atoms, 16 k-points, bands at 12 k-points): 2.8 min on 16 vCPUs (Intel Xeon).", "Together these used 95 vCPU-minutes."]}}